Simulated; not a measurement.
{"formula": "Pd3CuZn2", "space_group": "P4/mmm", "property": "Bader charges", "method": {"name": "r²SCAN, with Bader's analysis of the density", "program": "our DFT code", "known_error": "In our tests on over 100 crystals, our DFT code's and VASP's mean charges of an element differed by 0.01 e in the median, and by about 0.3 e at most, in perchlorates, where our DFT code's match a calculation with all the electrons."}, "notes": ["Sites are numbered by element in the order of the structure's list, and are given only where an element's atoms differ by 0.05 e or more.", "A Bader charge is not an oxidation state: in a salt it's usually smaller, and in an alloy it also counts how the atoms share the space.", "Our own script averages the atoms' charges, and gives any maximum of the density on a bond between two like atoms of a non-metal or metalloid to those atoms.", "Electrons between the atoms, as in an electride, count as an atom's unless the density has a maximum there."], "caution": "The crystal's structure or ground state is in some doubt; see the notes after the results.", "structure": {"cell": {"a": 2.957, "c": 9.368}, "sites": [["Pd", "1a", 0, 0, 0], ["Pd", "2g", 0, 0, 0.3343], ["Cu", "1d", 0.5, 0.5, 0.5], ["Zn", "2h", 0.5, 0.5, 0.1717]], "relaxed_in": "r²SCAN", "starting_structure": "a calculated one from the Alexandria database"}, "values": {"mean_charges_e": {"Pd": -0.4, "Cu": 0.22, "Zn": 0.49}, "charges_of_unlike_sites_e": {"Pd1": -0.45, "Pd2": -0.38}, "mean_basin_volumes_Å3": {"Pd": 16.3, "Cu": 11.2, "Zn": 11.0}}, "ground_state": {"method": "r²SCAN", "program": "our DFT code", "energy_above_hull_meV_per_atom": 13, "magnetic_order": "none"}, "notes_on_the_results": {"notes": ["The remaining notes are on the crystal's structure and ground state.", "Started from a learned potential's guess instead, DFT relaxes the crystal into another form, with space group P4/mmm and 13.64 Å³ per atom, which is 4 meV per atom lower."]}, "run_times": {"this_property": ["Our DFT code, r²SCAN single point with Bader charges (6 atoms, 1,152 k-points): 19 s on 4 vCPUs (AMD EPYC)."]}}